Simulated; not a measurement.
{"formula": "Sr2AuAs", "space_group": "Fm-3m", "property": "Seebeck coefficient against doping and temperature", "of": {"carriers": "holes"}, "method": {"name": "Boltzmann equation at a constant relaxation time, on HSE06's bands with spin–orbit coupling, as our own script fitted them to its levels and r²SCAN's", "program": "The DFT code and BoltzTraP2 26.3.1", "known_error": "In our tests on 16 doped crystals with gaps under 1 eV in r²SCAN, it missed 66 measured coefficients by 20 μV/K in the median, and nine in ten by under 70."}, "notes": ["BoltzTraP2 interpolated the bands from 368 k-points that symmetry leaves distinct, and misses further points near the edges by about 1 meV.", "Each mass is that of one parabolic band with as many holes and the same conductivity or Seebeck coefficient. Those are of the holes alone, and count the undoped crystal's own among them.", "While one sign of carrier conducts, the coefficient depends on how the relaxation time changes with energy, and not on its length. The second set of values has scattering in proportion to the density of states, which in doped crystals missed measurements by more, nearly always falling short, and sometimes had the wrong sign.", "Doping only moves the Fermi level in the static crystal's bands, which is crude at 10²¹ per cm³. Phonon drag and polarons are left out, and whether the crystal can be so doped or so heated isn't calculated."], "caution": "Some of these results are doubtful; see the notes after them.", "values": {"net_doping_per_cm3": [1e+18, 1e+19, 1e+20, 1e+21], "seebeck_coefficient_microvolt_per_K": {"300 K": [448, 255, 99, 51], "600 K": [549, 362, 186, 89], "900 K": [112, 409, 254, 119]}, "seebeck_coefficient_with_scattering_by_density_of_states_microvolt_per_K": {"300 K": [390, 200, 50, 14], "600 K": [478, 286, 108, 33], "900 K": [212, 331, 161, 59]}, "conductivity_over_relaxation_time_1e18_per_ohm_m_s": {"300 K": [0.16, 1.6, 13, 92], "600 K": [0.13, 1.3, 12, 91], "900 K": [0.37, 1.2, 11, 89]}, "undoped_seebeck_coefficient_microvolt_per_K": {"600 K": -97, "900 K": -62}, "undoped_seebeck_coefficient_with_scattering_by_density_of_states_microvolt_per_K": {"600 K": 126, "900 K": 87}, "undoped_conductivity_over_relaxation_time_1e18_per_ohm_m_s": {"600 K": 0.019, "900 K": 0.36}, "undoped_carriers_of_each_sign_per_cm3": {"600 K": 6.5e+16, "900 K": 1.5e+18}, "fermi_level_below_the_valence_band_top_eV": {"300 K": [-0.07, -0.01, 0.09, 0.31], "600 K": [-0.21, -0.08, 0.06, 0.3], "900 K": [-0.31, -0.19, 0.01, 0.28]}, "conductivity_mass_in_electron_masses": {"300 K": [0.18, 0.18, 0.21, 0.31], "600 K": [0.21, 0.21, 0.23, 0.31], "900 K": [0.25, 0.25, 0.26, 0.32]}, "seebeck_mass_in_electron_masses": {"300 K": [0.7, 0.71, 0.76, 1.7], "600 K": [0.82, 0.83, 0.91, 1.6], "900 K": [1.0, 1.0, 1.1, 1.5]}, "highest_power_factor_over_relaxation_time_1e10_W_per_m_K2_s": {"300 K": 24, "600 K": 73, "900 K": 130}, "doping_at_that_power_factor_per_cm3": {"300 K": 1e+21, "600 K": 1e+21, "900 K": 1e+21}, "seebeck_coefficient_at_that_power_factor_microvolt_per_K": {"300 K": 51, "600 K": 89, "900 K": 119}, "with_a_coefficient_of_at_least_100_microvolt_per_K": {"highest_power_factor_over_relaxation_time_1e10_W_per_m_K2_s": {"300 K": 14, "600 K": 68}, "doping_at_that_power_factor_per_cm3": {"300 K": 5e+19, "600 K": 7e+20}, "seebeck_coefficient_at_that_power_factor_microvolt_per_K": {"300 K": 137, "600 K": 101}}, "gap_of_these_bands_eV": 0.72}, "structure": {"cell": {"a": 7.561}, "sites": [["Sr", "8c", 0.25, 0.25, 0.25], ["Au", "4a", 0, 0, 0], ["As", "4b", 0.5, 0.5, 0.5]], "relaxed_in": "r²SCAN+rVV10", "starting_structure": "a calculated one from the Materials Project"}, "ground_state": {"method": "r²SCAN+rVV10", "program": "dft", "energy_above_hull_meV_per_atom": 37, "magnetic_order": "none"}, "notes_on_the_results": {"notes": ["The bands are r²SCAN's, corrected by a fit to HSE06's own levels at 56 k-points. Near the edges the fit misses a point that is left out of it by about 3 meV, on average.", "The bands have a gap of 0.72 eV, against a gap of 0.68 eV in r²SCAN with spin–orbit coupling.", "Within 0.3 eV of their top, the valence bands have maxima at L (4 valleys). Valleys with a barrier of under 15 meV between them count as one.", "The undoped crystal's own electrons and holes change the coefficient by 10 μV/K or more up to 10¹⁹ per cm³ at 900 K, and the second set's often at heavier doping and lower temperature too. Those values hang on the gap, and on giving electrons and holes the same relaxation time.", "The undoped values hang on the gap, and the coefficient above all on the assumption that electrons and holes have the same relaxation time. At 600 and 900 K the two sets disagree even in its sign, so the bands alone don't settle it. At 600 K they hold only for a perfect crystal, since a real one's defects can outnumber so few carriers. At 300 K the gap is too wide for the sums to give them.", "The highest power factor is sought among the dopings of 10¹⁷ to 10²¹ per cm³ that give the coefficient the carriers' own sign, and leave the Fermi level within 0.5 eV of the gap. At 300, 600 and 900 K it is still rising at one of those limits. At 300 and 600 K its coefficient is under 100 μV/K in size, so the carriers' own conduction of heat would leave a poor thermoelectric.", "The remaining notes are on the crystal's structure and ground state.", "At its size, the gap in r²SCAN+rVV10 is typically 20 to 40% too narrow, by our tests, and can be under half the real one."]}, "run_times": {"this_property": ["r²SCAN single point, 2 runs (4 atoms): 5 s (7×7×7 k-mesh) and 7 s (5×5×5 k-mesh) on 4 vCPUs (AMD EPYC).", "r²SCAN single point with band energies, 4 runs (4 atoms, 6×6×6 k-mesh): from 7 s (bands at 26 k-points) to 9 s (bands at 47 k-points) on 4 vCPUs (AMD EPYC), summing to 32 s.", "r²SCAN+SOC single point with band energies, 4 runs (4 atoms, 6×6×6 k-mesh): from 12 s (bands at 13 k-points) to 18 s (bands at 20 k-points) on 4 vCPUs (Intel Xeon), summing to 57 s.", "r²SCAN+SOC single point with band energies, 3 runs (4 atoms, 6×6×6 k-mesh): from 14 s (bands at 123 k-points) to 22 s (bands at 79 k-points) on 16 vCPUs (Intel Xeon), summing to 55 s.", "Gaussian-process model of a hybrid's correction to the bands, 3 runs: 2 s each on 4 vCPUs (AMD EPYC), summing to 6 s.", "HSE06+SOC single point with band energies, 2 runs (4 atoms, 4×4×4 k-mesh, light settings): 49 s (bands at 28 k-points) and 74 s (bands at 20 k-points) on 16 vCPUs (Intel Xeon).", "BoltzTraP2, band interpolation and Boltzmann transport (4 atoms, 4 bands, 368 irreducible k-points): 14 s on 4 vCPUs (AMD EPYC).", "BoltzTraP2, band interpolation and search for valleys (4 atoms, 4 bands, 368 irreducible k-points): 12 s on 4 vCPUs (AMD EPYC).", "Together these used 56 vCPU-minutes."]}}